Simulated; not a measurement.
{"formula": "AgAuGa2S4", "space_group": "I-4", "property": "band gap", "method": {"name": "HSE06, without phonons or spin–orbit coupling, but for the values that name the coupling", "program": "dft", "known_error": "In our tests on 80 compounds of Cu or Ag, HSE06 missed the measured gap by 0.35 eV on average, and was usually too narrow."}, "notes": ["The change that spin–orbit coupling makes to the gap is from HSE06 made self-consistent with it."], "values": {"band_gap_eV": 1.59, "gap_type": "direct", "valence_top_at": "Γ", "conduction_bottom_at": "Γ", "least_direct_gap_eV": 1.59, "band_gap_with_spin_orbit_eV": 1.53, "least_direct_gap_with_spin_orbit_eV": 1.53}, "structure": {"cell": {"a": 5.699, "c": 10.501}, "sites": [["Ag", "2a", 0, 0, 0], ["Au", "2c", 0, 0.5, 0.25], ["Ga", "2b", 0, 0, 0.5], ["Ga", "2d", 0, 0.5, 0.75], ["S", "8g", 0.2142, 0.2479, 0.6261]], "relaxed_in": "r²SCAN", "starting_structure": "a calculated one from the Open Quantum Materials Database"}, "ground_state": {"method": "r²SCAN", "program": "dft", "energy_above_hull_meV_per_atom": 53, "band_gap_eV": 0.93, "band_gap_with_spin_orbit_eV": 0.86, "magnetic_order": "none"}, "run_times": {"this_property": ["HSE06 single point with band energies (8 atoms, 5×5×5 k-mesh, bands at 3 k-points): 46 s on 16 vCPUs (AMD EPYC).", "HSE06 single point (8 atoms, 3×3×3 k-mesh): 13 s on 16 vCPUs (AMD EPYC).", "HSE06+SOC single point (8 atoms, 3×3×3 k-mesh): 41 s on 16 vCPUs (AMD EPYC).", "Together these used 27 vCPU-minutes."]}}